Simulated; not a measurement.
{"material": "amorphous Y₀.₇Mg₀.₃O₁.₃₅ on GaN", "family": "amorphous insulators on GaN and silicon carbide", "design": {"channel": "GaN", "host": "Y", "guest": "Mg", "share": 0.3, "nitrogen": 0}, "what": "one cell of amorphous Y₀.₇Mg₀.₃O₁.₃₅", "formula": "Mg13Y30O58", "method": "Quenched from the melt with the learned potential PET-MAD, which also gave the vibrations, and relaxed with its cell in r²SCAN (our DFT code). The gap with vibrations is from one snapshot, so its difference from the gap at rest is noisy. A gap is at Γ. It passes over one filled level for every 20 anions, and up to as many empty ones that are spread over fewer than ten atoms. The optical permittivity is from r²SCAN in VASP.", "check_against_measurements": {"summary": "Barriers for holes were compared with 18 photoemission values from three groups, mostly of simple oxides on GaN. A change of insulator within one group's values was 0.63 eV off, against 1.03 eV for predicting no change, but among the metal oxides alone it was hardly better than predicting no change. Barriers for electrons failed the same check (1.6 eV off, no better than no change), and oxynitrides, the interface's own dipole and the other properties are unchecked.", "properties": {"barrier for holes": {"bar": "missed, with an error in a change of 0.63 eV, where 0.5 was allowed and predicting no change gives 1.03", "least_change_taken_as_resolved": "0.65 eV"}}, "failed": {"barrier for electrons": "an error in a change of 1.63 eV, against a bar of 0.50 and 1.60 for predicting no change"}}, "known_limit": "Against 12 measured cases on GaN and SiC, ten of this method's conduction edges were within about 0.8 eV, as often high as low. MgO's was about 3 eV too low, and that of an oxide of Al and Ti 1.5 eV too high. So a change in the barrier for electrons between insulators was no better than predicting none.", "caveats": ["By our own rule, a cell is partly crystallised if its cations' strongest Bragg peak is over half a perfect crystal's. Glassy ones have 0.15 to 0.4 of it, and some lie between.", "The hybrid's gaps of these glasses can miss those of real films by about 2 eV either way. Silica's is 9.9 eV against a measured 8.9 (Afanas'ev and Stesmans, 2000), and MgO's barriers on GaN are 2.3 eV for holes and 0.1 for electrons, against a measured 1.2 and 2.8 (Supardan and colleagues, 2019)."], "quench_ps": 13.8, "partly_crystallised": false, "density_g_cm3": 4.571, "optical_permittivity_zz": 3.572, "gap_ev": {"r2scan": 4.242, "hse06": 5.199, "dielectric_dependent_pbe0": 6.2, "dielectric_dependent_pbe0_with_vibrations": 5.974}, "cations": {"Mg": {"anions_around": 4.308, "median_bond_angstrom": 2.003}, "Y": {"anions_around": 6.2, "median_bond_angstrom": 2.287}}, "largest_force_left_ev_angstrom": 0.019, "structure_from_learned_potential": {"lattice_angstrom": [[11.24, 0.0, 0.0], [0.0, 11.24, 0.0], [0.0, 0.0, 11.24]], "sites_fractional": [["O", 0.9497, 0.3643, 0.2335], ["O", 0.4365, 0.9849, 0.8786], ["Y", 0.9542, 0.6744, 0.8581], ["O", 0.6033, 0.6037, 0.7209], ["Y", 0.0747, 0.5447, 0.6017], ["Y", 0.272, 0.9828, 0.7663], ["O", 0.9963, 0.4077, 0.4806], ["Y", 0.0932, 0.771, 0.1116], ["O", 0.8129, 0.0962, 0.2863], ["O", 0.7557, 0.2276, 0.5059], ["Mg", 0.5765, 0.9885, 0.9944], ["O", 0.3817, 0.4207, 0.0432], ["Y", 0.5931, 0.6242, 0.3572], ["Y", 0.4641, 0.1993, 0.8138], ["O", 0.8691, 0.5842, 0.0086], ["Mg", 0.4541, 0.5826, 0.0497], ["Mg", 0.9999, 0.3821, 0.829], ["Y", 0.135, 0.9928, 0.3367], ["O", 0.6982, 0.3668, 0.1864], ["Y", 0.9971, 0.8715, 0.6218], ["O", 0.5676, 0.025, 0.4398], ["Y", 0.3821, 0.8298, 0.2651], ["Y", 0.8828, 0.5249, 0.3402], ["Mg", 0.2266, 0.732, 0.8461], ["O", 0.5137, 0.2099, 0.274], ["O", 0.6241, 0.334, 0.9073], ["O", 0.1894, 0.1202, 0.9505], ["O", 0.4761, 0.4678, 0.4037], ["O", 0.1264, 0.3736, 0.9631], ["O", 0.7396, 0.4821, 0.4777], ["Y", 0.6302, 0.0356, 0.2526], ["O", 0.8524, 0.7823, 0.7317], ["O", 0.0997, 0.7082, 0.7207], ["Mg", 0.826, 0.8322, 0.3817], ["O", 0.2203, 0.9039, 0.1761], ["O", 0.1876, 0.8793, 0.9297], ["O", 0.0204, 0.6226, 0.2284], ["O", 0.232, 0.7108, 0.3192], ["O", 0.1227, 0.628, 0.9665], ["O", 0.4208, 0.3951, 0.77], ["Y", 0.2925, 0.7636, 0.5251], ["Y", 0.763, 0.6375, 0.6177], ["Mg", 0.5636, 0.4833, 0.8377], ["Mg", 0.6213, 0.1328, 0.5688], ["O", 0.2276, 0.1607, 0.2556], ["O", 0.1559, 0.4043, 0.7187], ["O", 0.9801, 0.0862, 0.1058], ["Y", 0.3094, 0.5368, 0.3113], ["O", 0.4093, 0.1814, 0.0085], ["Y", 0.7446, 0.7281, 0.0753], ["Y", 0.3157, 0.0025, 0.0383], ["O", 0.5027, 0.2566, 0.5308], ["O", 0.6154, 0.5779, 0.9883], ["O", 0.3171, 0.9619, 0.4079], ["O", 0.654, 0.8477, 0.9246], ["O", 0.986, 0.8652, 0.2834], ["O", 0.448, 0.6447, 0.2096], ["O", 0.7389, 0.8706, 0.2185], ["Y", 0.2709, 0.4706, 0.8769], ["Mg", 0.8564, 0.3548, 0.5722], ["O", 0.4834, 0.9453, 0.1407], ["O", 0.6348, 0.1239, 0.742], ["O", 0.9312, 0.2701, 0.7112], ["Mg", 0.8668, 0.1026, 0.4514], ["O", 0.3715, 0.6407, 0.9015], ["O", 0.8456, 0.9479, 0.5266], ["Y", 0.1003, 0.2963, 0.3503], ["O", 0.8771, 0.3403, 0.9706], ["Mg", 0.8863, 0.9573, 0.173], ["Y", 0.0261, 0.0153, 0.933], ["O", 0.3318, 0.8054, 0.7117], ["Y", 0.0269, 0.4813, 0.0915], ["O", 0.3109, 0.1564, 0.6948], ["O", 0.4632, 0.7584, 0.4309], ["Y", 0.3837, 0.1453, 0.4068], ["Y", 0.5449, 0.2895, 0.0907], ["O", 0.946, 0.664, 0.4814], ["O", 0.7014, 0.7438, 0.4661], ["Y", 0.2424, 0.2687, 0.0822], ["O", 0.2486, 0.2858, 0.4843], ["Y", 0.8464, 0.2245, 0.1401], ["O", 0.9126, 0.5241, 0.7289], ["O", 0.1914, 0.4152, 0.2181], ["O", 0.5876, 0.8658, 0.671], ["O", 0.1236, 0.8496, 0.4857], ["O", 0.0426, 0.1343, 0.457], ["Y", 0.3742, 0.4003, 0.5768], ["Mg", 0.7453, 0.4596, 0.0261], ["Y", 0.6265, 0.3319, 0.3897], ["Mg", 0.5812, 0.8643, 0.5047], ["O", 0.7432, 0.6178, 0.2387], ["Mg", 0.0636, 0.7291, 0.367], ["Y", 0.7357, 0.9361, 0.7638], ["O", 0.9331, 0.8353, 0.0195], ["O", 0.6692, 0.125, 0.0679], ["O", 0.2597, 0.5628, 0.5162], ["Y", 0.7802, 0.2256, 0.8359], ["Y", 0.5102, 0.758, 0.8053], ["O", 0.8528, 0.0551, 0.8604], ["Y", 0.1203, 0.209, 0.6373], ["O", 0.0849, 0.0207, 0.7177]]}, "structure_after_r2scan": {"lattice_angstrom": [[11.332, 0.429, -0.087], [0.429, 11.434, -0.354], [-0.087, -0.354, 10.994]], "sites_fractional": [["O", 0.9583, 0.3571, 0.2139], ["O", 0.3993, 0.9328, 0.9258], ["Y", 0.9588, 0.6588, 0.861], ["O", 0.602, 0.6177, 0.7099], ["Y", 0.0732, 0.5458, 0.589], ["Y", 0.2844, 0.0135, 0.7831], ["O", 0.9996, 0.4034, 0.4687], ["Y", 0.0908, 0.769, 0.1194], ["O", 0.7675, 0.1726, 0.3231], ["O", 0.7608, 0.2393, 0.5695], ["Mg", 0.5326, 0.0067, 0.0118], ["O", 0.4009, 0.4232, 0.0625], ["Y", 0.5941, 0.6158, 0.3651], ["Y", 0.4831, 0.2372, 0.7871], ["O", 0.8964, 0.5041, 0.9581], ["Mg", 0.461, 0.5794, 0.0437], ["Mg", 0.9851, 0.3652, 0.862], ["Y", 0.1183, 0.9717, 0.3654], ["O", 0.706, 0.3681, 0.1408], ["Y", 0.9764, 0.9127, 0.6452], ["O", 0.5611, 0.019, 0.4473], ["Y", 0.3804, 0.8278, 0.2757], ["Y", 0.8814, 0.5189, 0.3342], ["Mg", 0.2294, 0.7611, 0.855], ["O", 0.517, 0.2204, 0.2803], ["O", 0.6533, 0.346, 0.865], ["O", 0.198, 0.1263, 0.9487], ["O", 0.4784, 0.4655, 0.4028], ["O", 0.1442, 0.3775, 0.9416], ["O", 0.7383, 0.4831, 0.4688], ["Y", 0.6354, 0.0424, 0.2634], ["O", 0.8607, 0.7879, 0.7391], ["O", 0.1291, 0.6547, 0.7537], ["Mg", 0.826, 0.8293, 0.3872], ["O", 0.2095, 0.898, 0.1959], ["O", 0.1393, 0.8873, 0.9489], ["O", 0.0133, 0.6166, 0.2317], ["O", 0.2284, 0.7105, 0.3098], ["O", 0.123, 0.621, 0.9897], ["O", 0.4219, 0.4241, 0.7618], ["Y", 0.2855, 0.7593, 0.5339], ["Y", 0.7611, 0.6578, 0.6193], ["Mg", 0.5717, 0.4956, 0.8117], ["Mg", 0.6302, 0.1194, 0.5736], ["O", 0.2454, 0.1587, 0.2205], ["O", 0.1873, 0.4091, 0.6795], ["O", 0.9588, 0.0547, 0.1133], ["Y", 0.32, 0.5353, 0.2934], ["O", 0.4387, 0.1771, 0.971], ["Y", 0.723, 0.727, 0.0843], ["Y", 0.281, 0.0053, 0.0749], ["O", 0.5099, 0.2553, 0.5508], ["O", 0.6187, 0.5874, 0.9728], ["O", 0.3043, 0.961, 0.4255], ["O", 0.6326, 0.856, 0.9553], ["O", 0.9822, 0.8553, 0.2844], ["O", 0.4588, 0.6481, 0.21], ["O", 0.7396, 0.8762, 0.229], ["Y", 0.2496, 0.5033, 0.8512], ["Mg", 0.8684, 0.3851, 0.5857], ["O", 0.4606, 0.976, 0.1823], ["O", 0.6356, 0.1068, 0.749], ["O", 0.9591, 0.2848, 0.7053], ["Mg", 0.87, 0.1312, 0.4613], ["O", 0.3664, 0.6524, 0.909], ["O", 0.8543, 0.9699, 0.5069], ["Y", 0.1098, 0.2871, 0.3299], ["O", 0.907, 0.2424, 0.9481], ["Mg", 0.8804, 0.9217, 0.1528], ["Y", 0.0221, 0.0627, 0.9271], ["O", 0.3221, 0.8204, 0.7188], ["Y", 0.046, 0.4805, 0.0965], ["O", 0.3246, 0.1687, 0.6998], ["O", 0.4565, 0.755, 0.4444], ["Y", 0.3854, 0.1311, 0.3897], ["Y", 0.5515, 0.2821, 0.0994], ["O", 0.9368, 0.662, 0.4736], ["O", 0.697, 0.7532, 0.4622], ["Y", 0.2706, 0.2803, 0.0582], ["O", 0.2571, 0.2707, 0.4666], ["Y", 0.8414, 0.2188, 0.1402], ["O", 0.9049, 0.5333, 0.6976], ["O", 0.2001, 0.4087, 0.2129], ["O", 0.5951, 0.862, 0.6903], ["O", 0.1068, 0.8382, 0.5076], ["O", 0.0433, 0.1432, 0.4436], ["Y", 0.3609, 0.403, 0.5662], ["Mg", 0.7381, 0.4505, 0.9959], ["Y", 0.6313, 0.3225, 0.4182], ["Mg", 0.5674, 0.8644, 0.5186], ["O", 0.7374, 0.6129, 0.2341], ["Mg", 0.0595, 0.7188, 0.3727], ["Y", 0.7243, 0.9298, 0.8089], ["O", 0.8996, 0.7825, 0.0285], ["O", 0.6668, 0.108, 0.078], ["O", 0.2524, 0.5654, 0.4973], ["Y", 0.794, 0.2132, 0.7804], ["Y", 0.4989, 0.7667, 0.8218], ["O", 0.8778, 0.0319, 0.7948], ["Y", 0.1362, 0.222, 0.6262], ["O", 0.1052, 0.0433, 0.711]]}, "run_times": ["r²SCAN and HSE06 on the channel's crystal in our DFT code (4 atoms): 11 s on 16 vCPUs (Intel Xeon).", "melt, quench and vibrations of the glass with PET-MAD, 6 runs (101 atoms): 1,499 to 1,722 s each on 4 vCPUs (AMD EPYC).", "r²SCAN relaxation of the glass in our DFT code, 6 runs (101 atoms): 136 to 743 s each on 16 vCPUs (AMD EPYC, Intel Xeon).", "levels of the glass in our DFT code, once with HSE06 and twice with dielectric-dependent PBE0, 6 runs (101 atoms): 193 to 607 s each on 16 vCPUs (AMD EPYC, Intel Xeon).", "melt and quench of the insulator on the channel with PET-MAD, 10 runs (285 atoms): 674 to 2,874 s each on 16 vCPUs (AMD EPYC, Intel Xeon).", "r²SCAN relaxation of the stack in our DFT code, 10 runs (375 atoms): 309 to 876 s each on 16 vCPUs (AMD EPYC, Intel Xeon)."]}